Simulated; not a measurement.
{"formula": "CoGaAlO4", "space_group": "P4_1", "property": "electronic permittivity and Born charges", "method": {"name": "HSE06 perturbation theory, with the ions held, on the structure from r²SCAN+U (U = 2.3 eV on Co), in its magnetic order", "program": "dft", "known_error": "In our tests of HSE06 on 15 magnetic insulators, beside four in which it gave no value or didn't finish, the electronic permittivity was typically 6% from the measured one, and no crystal's mean error was much over 10%, except in two compounds of Eu, whose values were 20 and 51% too high."}, "notes": ["The indices and the reflectance, at normal incidence, hold well below the gap and above the vibrations, and the polarisability is by Clausius and Mossotti's relation. A single permittivity is a mean over directions, and the single index and the reflectance follow from the mean electronic permittivity. The principal indices are listed lowest first, and the birefringence is their spread.", "Tensors have x along a and y in the plane of a and b, and a Born tensor is that of the atom at its site's listed position, with a row for each direction of the field. An element's sites are numbered in the structure's order.", "The structure's stability wasn't tested in HSE06.", "The remaining notes are on the crystal's structure and ground state.", "In our tests on oxides, the gap in r²SCAN with a U missed measured ones by 0.5 eV on average, and was about as often too wide as too narrow.", "r²SCAN+U can choose the wrong magnetic order, or give one to a crystal that really has none.", "With a U, an order of the d orbitals can distort a crystal far more than it really does."], "values": {"electronic_permittivity": 3.63, "refractive_index": 1.91, "principal_refractive_indices": [1.903, 1.903, 1.911], "birefringence": 0.008, "reflectance_below_the_gap": 0.097, "electronic_polarisability_Å3_per_formula_unit": 7.65, "electronic_permittivity_tensor": [[3.62, 0, 0], [0, 3.62, 0], [0, 0, 3.65]], "born_charges_e": [{"site": "Co", "mean": 2.07, "tensor": [[2.06, 0.12, -0.04], [0.09, 1.99, -0.1], [-0.08, -0.12, 2.17]]}, {"site": "Ga", "mean": 2.99, "tensor": [[3.0, -0.03, 0.09], [-0.03, 3.0, 0.1], [-0.08, -0.06, 2.98]]}, {"site": "Al", "mean": 3.06, "tensor": [[3.04, -0.01, 0], [0, 3.16, -0.09], [-0.02, -0.08, 2.98]]}, {"site": "O1", "mean": -1.99, "tensor": [[-2.16, 0.03, 0.29], [0, -1.84, 0.03], [0.34, -0.03, -1.99]]}, {"site": "O2", "mean": -2.01, "tensor": [[-2.17, -0.02, -0.26], [0.04, -1.86, 0.05], [-0.25, -0.01, -2.0]]}, {"site": "O3", "mean": -2.06, "tensor": [[-1.82, 0.03, -0.04], [-0.01, -2.29, -0.28], [-0.03, -0.27, -2.08]]}, {"site": "O4", "mean": -2.06, "tensor": [[-1.81, -0.04, 0.04], [-0.02, -2.29, -0.31], [0, -0.32, -2.06]]}]}, "structure": {"cell": {"a": 5.818, "c": 8.104}, "sites": [["Co", "4a", 0.0002, 0.245, 0], ["Ga", "4a", 0.2566, 0.7427, 0.1243], ["Al", "4a", 0.2481, 0.4994, 0.7489], ["O", "4a", 0.0152, 0.7271, 0.7549], ["O", "4a", 0.0178, 0.268, 0.7424], ["O", "4a", 0.2674, 0.4845, 0.9842], ["O", "4a", 0.2697, 0.5138, 0.5149]], "relaxed_in": "r²SCAN+U (U = 2.3 eV on Co)", "starting_structure": "a calculated one from the Open Quantum Materials Database"}, "ground_state": {"method": "r²SCAN+U", "program": "dft", "energy_above_hull_meV_per_atom": 6, "magnetic_order": "antiferromagnetic"}, "notes_on_the_results": {"notes": ["The remaining notes are on the crystal's structure and ground state.", "The crystal's structure is within 0.1 Å of space group P4_122.", "The crystal's relaxation began in space group P4_122 with 28 atoms in the primitive cell, and didn't keep that symmetry."]}, "run_times": {"this_property": ["HSE06 single point (56 atoms, 3×3×3 k-mesh, spin-polarised): 76 min on 16 vCPUs (AMD EPYC).", "HSE06 DFPT permittivity and Born charges with their ground state (56 atoms, 3×3×3 k-mesh, further k-points of its own for the field's response, spin-polarised): 19 min on 32 vCPUs (AMD EPYC).", "Together these used 30 vCPU-hours."]}}